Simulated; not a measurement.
{"formula": "Mg6ZrO8", "space_group": "Fm-3m", "property": "electronic permittivity and Born charges", "method": {"name": "HSE06 perturbation theory, with the ions held, on the structure from r²SCAN", "program": "dft", "known_error": "In our tests of HSE06 on 19 crystals without moments, the electronic permittivity was typically 2% from the measured one, and at worst 35% too low."}, "notes": ["The indices and the reflectance, at normal incidence, hold well below the gap and above the vibrations, and the polarisability is by Clausius and Mossotti's relation.", "Tensors have x along a and y in the plane of a and b, and a Born tensor is that of the atom at its site's listed position, with a row for each direction of the field. An element's sites are numbered in the structure's order.", "The structure's stability wasn't tested in HSE06.", "The remaining notes are on the crystal's structure and ground state.", "The gap in r²SCAN is typically 20 to 30% too narrow, by our tests."], "values": {"electronic_permittivity": 3.13, "refractive_index": 1.77, "principal_refractive_indices": [1.769, 1.769, 1.769], "birefringence": 0.0, "reflectance_below_the_gap": 0.077, "electronic_polarisability_Å3_per_formula_unit": 15.6, "electronic_permittivity_tensor": [[3.13, 0, 0], [0, 3.13, 0], [0, 0, 3.13]], "born_charges_e": [{"site": "Mg", "mean": 2.0, "tensor": [[2.0, 0, 0], [0, 1.99, 0.53], [0, 0.53, 1.99]]}, {"site": "Zr", "mean": 4.3}, {"site": "O1", "mean": -1.97}, {"site": "O2", "mean": -2.06, "tensor": [[-2.4, 0, 0], [0, -1.89, 0], [0, 0, -1.89]]}]}, "structure": {"cell": {"a": 8.577}, "sites": [["Mg", "24d", 0, 0.25, 0.25], ["Zr", "4a", 0, 0, 0], ["O", "8c", 0.25, 0.25, 0.25], ["O", "24e", 0.2404, 0, 0]], "relaxed_in": "r²SCAN", "starting_structure": "a guess, made by putting other elements into a structure that a learned potential had relaxed, and scaling its cell"}, "ground_state": {"method": "r²SCAN", "program": "dft", "energy_above_hull_meV_per_atom": 139, "magnetic_order": "none"}, "run_times": {"this_property": ["HSE06 single point (15 atoms, 16 k-points): 10 s on 16 vCPUs (AMD EPYC).", "HSE06 DFPT permittivity and Born charges with their ground state (15 atoms, 16 k-points, 32-point k-mesh for the field's response in a reduced basis, 600-point k-mesh for the sum of the electric susceptibility, 2×2×2 k-mesh for the exact exchange in that response): 7.3 min on 16 vCPUs (AMD EPYC).", "Together these used 2.0 vCPU-hours."]}}